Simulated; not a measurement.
{"formula": "Rb2Cd5As4", "space_group": "Cmcm", "property": "spin–orbit splittings at the band edges", "method": {"name": "r²SCAN with spin–orbit coupling", "program": "dft", "known_error": "In our tests on 11 semiconductors with no atom heavier than tellurium, r²SCAN's split-off energies were typically 5% under the measured ones (in Carrier and Wei, arXiv:cond-mat/0403409), while its gaps are usually too narrow, and its spin splittings have had only one test against measurement (Sakano et al., arXiv:1205.3005)."}, "notes": ["The bands, and so the gap, were made self-consistent with spin–orbit coupling, with no atom moved.", "The crystal has an inversion, which with time reversal keeps every level twofold, so no band's spins are split."], "caution": "Some of these results are doubtful; see the notes after them.", "structure": {"cell": {"a": 12.423, "b": 7.576, "c": 12.486}, "sites": [["Rb", "8e", 0.2093, 0, 0], ["Cd", "4c", 0, 0.0064, 0.25], ["Cd", "8f", 0, 0.3495, 0.6059], ["Cd", "8g", 0.1469, 0.3809, 0.25], ["As", "8f", 0, 0.2736, 0.0992], ["As", "8g", 0.1568, 0.7519, 0.25]], "relaxed_in": "r²SCAN+rVV10", "starting_structure": "a measured one from the Crystallography Open Database"}, "values": {"r²SCAN_gap_without_the_coupling_eV": 0.21, "r²SCAN_gap_with_the_coupling_eV": 0.15, "valence_top_at": "Γ", "conduction_bottom_at": "Γ", "valence_spin_splitting_meV": 0, "valence_spin_splitting_coefficient_α_eV_Å": 0, "conduction_spin_splitting_meV": 0, "conduction_spin_splitting_coefficient_α_eV_Å": 0}, "ground_state": {"method": "r²SCAN+rVV10", "program": "dft", "energy_above_hull_meV_per_atom": 0, "magnetic_order": "none"}, "notes_on_the_results": {"notes": ["In so narrow a gap the coupling may have inverted the bands, which this calculation doesn't check.", "Without the coupling, the valence edge at Γ has three levels within 75 meV. With it, the second pair of levels there lies 54 meV lower than the first, and the third 279 meV lower. The closest fit to one threefold level has a split-off energy of 245 meV. That doesn't count as a value, since without the coupling another level lies only 201 meV beyond them, and may be among those pairs.", "Without the coupling, the conduction edge isn't a threefold level that lies clear of the other bands, so it gets no split-off energy.", "The remaining notes are on the crystal's structure and ground state.", "In r²SCAN+rVV10, a gap as narrow as this crystal's is often half the real one, or less."]}, "run_times": {"this_property": ["r²SCAN single point (22 atoms, 18 k-points): 26 s on 4 vCPUs (Intel Xeon).", "r²SCAN single point (22 atoms, 75 k-points): 11 s on 16 vCPUs (Intel Xeon).", "r²SCAN single point with band energies, 2 runs (22 atoms, 48 k-points): 13 s (bands at 10 k-points) and 27 s (bands at 56 k-points) on 16 vCPUs (Intel Xeon).", "r²SCAN single point with band energies (22 atoms, 48 k-points, bands at 4 k-points): 26 s on 4 vCPUs (Intel Xeon).", "r²SCAN+SOC single point with band energies (22 atoms, 32 k-points, with a search for the band edges over many further k-points): 40 s on 16 vCPUs (Intel Xeon).", "Together these used 28 vCPU-minutes."]}}